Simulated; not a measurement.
{"material": "P-3m1 Ag₂F(10-10) on P-31m Ta₂N(11-2-1)", "family": "joints between two conductors", "design": {"substrate": "Ta2N", "film": "Ag2F", "fit": 1}, "method": "One abrupt interface between two stoichiometric slabs in vacuum, at 0 K, with the film strained to the substrate. Indices are on the axes of each space group's standard setting. Each crystal was relaxed beforehand in r²SCAN+rVV10 in VASP. The learned potential PET-MAD ranked its faces and endings, and with D3 chose the arrangement, and but for magnetic metals and some other magnets set the film's thinning and inner displacements and each slab's far face, which DFT holds as they are. r²SCAN+rVV10 in our DFT code (PAW, 480 eV, dipole correction) relaxed up to 6 Å on each side of the interface, and the same atoms of each slab alone, for up to three pairs of endings. The values are those of the pair with the highest work of separation less the cost of its two cuts, which is the potential's less what the bare slabs gain in DFT.", "check_against_measurements": {"summary": "The works were compared with published values for 30 pairs. The 6 pairs of solid elements, whose values rest on estimated surface energies, were 0.27 J/m² off (root mean square), but the 24 of a metal on a carbide, nitride or boride, mostly measured as liquid drops and then raised by 28% (the median by which the solid metals' calculated surface energies exceed their liquids' measured surface tensions), were 1.3 J/m² too high on average, and their differences hardly beat predicting none (1.15 against 1.26 J/m²). The work functions of 41 faces, nearly all of elements, were 0.31 eV off, and 0.11 eV too low on average. Works between other compounds, and the distance, are unchecked. About a fifth of the library was added after this comparison: most of its magnets, ordered alloys and semimetals, every crystal of over 24 atoms, and those with Pr, Nd or a noble gas.", "properties": {"work of separation": {"bar": "missed, with an error in a change of 1.18 J/m², against a bar of 0.45 and 1.44 for predicting no change", "least_change_taken_as_resolved": "1.45 J/m²"}, "contact potential": {"bar": "missed, with an error in a change of 0.41 eV, against a bar of 0.30 and 0.82 for predicting no change", "least_change_taken_as_resolved": "0.45 eV"}}}, "warnings": ["Nothing tests how far the two crystals would react in time, or whether this interface could be grown. Other faces, endings or oxygen contents can give very different values."], "caution": "Some of these results are doubtful; see the notes after them.", "substrate": {"formula": "Ta2N", "space_group": "P-31m", "lattice_lengths_A": [5.279, 5.279, 4.923], "face": "(11-2-1)", "cells_in_the_ending": 1, "outer_planes_before_relaxing": "Ta₃N₂, Ta₃ at 0.4 Å, N at 1.3 Å, Ta₃N₂ at 2.4 Å", "on_the_relaxed_bare_face": "each element's outermost atom lies at a depth of 0.0 Å for N and 0.2 Å for Ta", "bare_work_function_eV": 4.33}, "film": {"formula": "Ag2F", "space_group": "P-3m1", "lattice_lengths_A": [2.97, 2.97, 5.714], "face": "(10-10)", "cells_in_the_ending": 1, "outer_planes_before_relaxing": "Ag, F at 0.9 Å, Ag at 1.7 Å, Ag at 2.6 Å", "on_the_relaxed_bare_face": "each element's outermost atom lies at a depth of 0.0 Å for F and 0.2 Å for Ag", "note": "The lattice lengths are the unstrained crystal's, and the bare levels the strained film's.", "bare_work_function_eV": 4.93}, "fit": "6 cells of Ag₂F(10-10) on 2 of Ta₂N(11-2-1), with [1-210] along [1-100], in 102.2 Å² and 180 atoms; the film is strained by +2.6% and −2.2% in the plane and +0.5% along its normal", "values": {"work_of_separation_J_per_m2": 2.92, "shortest_distance_across_A": 1.97, "contact_potential_eV": 0.6}, "standard_errors": {}, "definitions": {"work_of_separation_J_per_m2": "The energy to part the interface into two relaxed slabs, with the film still strained.", "shortest_distance_across_A": "The shortest distance between an atom of the substrate and one of the film.", "contact_potential_eV": "The film's work function less the substrate's, on the bare faces that join."}, "search": ["the learned potential PET-MAD, with D3's dispersion, relaxed 32 placings of 2 pairs of endings, and has a work of separation of 3.13 J/m² for this one", "Ta₂N ends, before relaxing and in one cell of its face, in Ta₃N₂, Ta₃ at 0.4 Å, N at 1.3 Å, Ta₃N₂ at 2.4 Å", "Ag₂F ends, before relaxing and in one cell of its face, in Ag, F at 0.9 Å, Ag at 1.7 Å, Ag at 2.6 Å"], "other_endings": ["in the same DFT with Ta₂N ending in N, Ta₃N₂ at 1.1 Å, Ta₃ at 1.3 Å, N at 2.3 Å, which ranks 0.46 J/m² behind: contact potential +0.72 eV and work of separation 2.49 J/m², with a bare work function of 4.21 eV for Ta₂N and F–Ta nearest across (its joined cell's furthest atom, of F, moved 1.71 Å; less sure, for a rearranged joined cell and the start of a reaction or of mixing)"], "bonding": "shortest distance across 1.97 Å (F–Ta, the film's atom first); contacts within 1.17 times their covalent radii and 0.7 Å of both atoms' shortest: F–Ta 5.9 per nm² at 1.97–1.99 Å, Ag–Ta 11.7 per nm² at 2.80–3.00 Å", "structure": {"cell_A": [[5.791, 7.076, 0.0], [-8.646, 7.076, 0.0], [0.0, 0.0, 38.4]], "symbols": "N Ta Ta Ta N N Ta Ta Ta N Ta Ta Ta N N Ta Ta Ta N Ta Ta Ta N N Ta Ta Ta N Ta Ta Ta N N Ta Ta Ta N Ta Ta Ta N N Ta Ta Ta N Ta Ta Ta N N Ta Ta Ta N Ta Ta Ta N N Ta Ta Ta N Ta Ta Ta N N Ta Ta Ta N Ta Ta Ta N N Ta Ta Ta N Ta Ta Ta N N Ta Ta Ta Ag F Ag Ag F Ag Ag F Ag Ag F Ag Ag F Ag Ag F Ag Ag F Ag Ag F Ag Ag F Ag Ag F Ag Ag F Ag Ag F Ag Ag F Ag Ag F Ag Ag F Ag Ag F Ag Ag F Ag Ag F Ag Ag F Ag Ag F Ag Ag F Ag Ag F Ag Ag F Ag Ag F Ag Ag F Ag Ag F Ag Ag F Ag Ag F Ag Ag F Ag Ag F Ag", "substrate_atoms": 90, "positions_from_the_learned_potential_A": [[-0.89, 6.64, 7.08], [-2.3, 7.79, 7.9], [2.99, 5.52, 8.03], [0.98, 3.06, 8.02], [-4.45, 7.61, 7.88], [-2.54, 9.94, 7.87], [-4.63, 9.71, 8.32], [-2.75, 12.08, 8.17], [-6.59, 7.39, 8.17], [2.49, 3.87, 9.22], [0.96, 5.12, 10.12], [-2.42, 9.85, 10.18], [-4.34, 7.5, 10.19], [-2.6, 11.99, 10.34], [-6.47, 7.25, 10.34], [-1.4, 7.05, 10.53], [-6.65, 9.38, 10.54], [-4.71, 11.74, 10.54], [-2.85, 8.25, 11.53], [-4.33, 9.45, 12.5], [-6.26, 7.09, 12.5], [-2.4, 11.81, 12.5], [-6.46, 9.23, 12.69], [-4.53, 11.58, 12.7], [1.98, 4.29, 12.88], [3.9, 6.65, 12.88], [0.05, 1.93, 12.88], [0.5, 5.49, 13.84], [-0.97, 6.71, 14.8], [-4.33, 11.4, 14.84], [-6.24, 9.06, 14.84], [4.12, 6.47, 15.03], [0.26, 1.75, 15.02], [-3.31, 8.63, 15.27], [0.02, 3.9, 15.19], [1.96, 6.26, 15.2], [-4.79, 9.84, 16.24], [2.31, 3.99, 17.07], [0.5, 1.63, 17.1], [4.27, 6.23, 17.11], [0.2, 3.77, 17.37], [2.12, 6.11, 17.37], [0.01, 5.88, 17.55], [-5.26, 8.22, 17.56], [-3.29, 10.63, 17.57], [-8.1, 6.64, 7.08], [-0.87, 0.72, 7.9], [-4.23, 5.52, 8.03], [-0.45, 10.14, 8.02], [2.77, 7.61, 7.88], [-1.11, 2.86, 7.87], [-3.21, 2.63, 8.32], [-1.32, 5.01, 8.17], [0.63, 7.39, 8.17], [-4.73, 3.87, 9.22], [-6.26, 5.12, 10.12], [-0.99, 2.77, 10.18], [2.88, 7.5, 10.19], [-1.17, 4.91, 10.34], [0.75, 7.25, 10.34], [-8.61, 7.05, 10.53], [0.57, 9.38, 10.54], [-3.28, 4.66, 10.54], [-1.43, 1.17, 11.53], [-2.9, 2.37, 12.5], [0.96, 7.09, 12.5], [-0.97, 4.73, 12.5], [0.76, 9.23, 12.7], [-3.1, 4.51, 12.69], [-5.24, 4.29, 12.88], [-3.31, 6.65, 12.88], [-1.38, 9.01, 12.88], [-6.71, 5.5, 13.84], [-2.4, 13.78, 14.8], [-2.9, 4.33, 14.84], [0.98, 9.06, 14.85], [-3.1, 6.48, 15.03], [-1.17, 8.84, 15.03], [3.89, 8.62, 15.27], [-1.39, 10.99, 15.2], [-5.25, 6.27, 15.2], [2.42, 9.83, 16.24], [-4.88, 4.02, 17.07], [-0.91, 8.73, 17.11], [-2.92, 6.27, 17.11], [-1.21, 10.86, 17.37], [-5.08, 6.14, 17.37], [-7.2, 5.9, 17.56], [1.94, 8.2, 17.57], [-1.88, 3.52, 17.56], [-1.19, 11.81, 31.15], [-7.36, 7.02, 31.32], [0.75, 10.23, 30.09], [-1.74, 10.3, 28.86], [-2.18, 12.64, 28.33], [-3.86, 4.16, 27.27], [-0.7, 11.43, 26.41], [-6.87, 6.59, 25.55], [0.94, 9.97, 24.69], [-1.67, 10.17, 23.87], [-1.9, 12.72, 22.77], [-4.07, 3.91, 22.07], [-0.88, 11.23, 21.34], [-2.92, 10.44, 19.5], [0.45, 9.73, 19.54], [3.14, 8.28, 31.15], [-3.04, 3.49, 31.32], [5.07, 6.69, 30.09], [2.59, 6.76, 28.86], [2.14, 9.1, 28.33], [0.47, 0.62, 27.27], [3.62, 7.89, 26.41], [-2.54, 3.05, 25.55], [-3.3, 13.6, 24.68], [2.72, 6.7, 23.87], [2.07, 8.77, 22.78], [0.65, 0.81, 21.98], [3.75, 8.07, 21.38], [2.22, 7.88, 19.5], [5.44, 7.3, 19.44], [-5.05, 7.1, 31.15], [-5.43, 9.38, 31.32], [-3.11, 5.51, 30.09], [-5.6, 5.58, 28.86], [-6.04, 7.92, 28.33], [-1.93, 6.52, 27.27], [-4.56, 6.71, 26.41], [-4.94, 8.95, 25.55], [-2.91, 5.25, 24.67], [-5.54, 5.46, 23.88], [-5.76, 8.0, 22.77], [-2.1, 6.28, 21.98], [-4.73, 6.5, 21.36], [-6.88, 5.73, 19.53], [-3.5, 4.93, 19.56], [-0.73, 3.56, 31.15], [-1.11, 5.85, 31.32], [1.21, 1.98, 30.09], [-1.27, 2.04, 28.86], [-1.72, 4.38, 28.33], [2.4, 2.98, 27.27], [-0.24, 3.18, 26.41], [-0.61, 5.41, 25.55], [-7.16, 8.89, 24.67], [-1.14, 1.99, 23.87], [-1.76, 4.07, 22.77], [2.58, 3.21, 22.07], [-0.1, 3.33, 21.37], [-1.61, 3.18, 19.49], [1.69, 2.46, 19.56], [-3.12, 9.45, 31.15], [-3.5, 11.74, 31.32], [-1.18, 7.87, 30.09], [-3.67, 7.94, 28.86], [-4.11, 10.28, 28.33], [0.0, 8.88, 27.27], [-2.63, 9.07, 26.41], [-3.01, 11.31, 25.55], [-0.98, 7.62, 24.68], [-3.6, 7.8, 23.87], [-3.82, 10.37, 22.79], [-0.21, 8.62, 21.99], [-2.83, 8.87, 21.36], [-4.84, 8.04, 19.48], [-1.69, 7.37, 19.44], [1.2, 5.92, 31.15], [0.82, 8.2, 31.32], [3.14, 4.33, 30.09], [0.66, 4.4, 28.86], [0.21, 6.74, 28.33], [4.33, 5.34, 27.27], [1.69, 5.54, 26.41], [1.32, 7.77, 25.55], [-5.23, 11.25, 24.69], [0.78, 4.36, 23.88], [0.16, 6.42, 22.77], [4.51, 5.55, 22.0], [1.82, 5.72, 21.34], [0.25, 5.62, 19.52], [3.55, 4.71, 19.54]], "relaxed_positions_A": [[-0.89, 6.64, 7.08], [-2.3, 7.79, 7.9], [2.99, 5.52, 8.03], [0.98, 3.06, 8.02], [-4.45, 7.61, 7.88], [-2.54, 9.94, 7.87], [-4.63, 9.71, 8.32], [-2.75, 12.08, 8.17], [-6.59, 7.39, 8.17], [2.49, 3.87, 9.22], [0.96, 5.12, 10.12], [-2.42, 9.85, 10.18], [-4.34, 7.5, 10.19], [-2.6, 11.99, 10.34], [-6.47, 7.25, 10.34], [-1.4, 7.05, 10.53], [-6.65, 9.38, 10.54], [-4.71, 11.74, 10.54], [-2.85, 8.25, 11.53], [-4.33, 9.45, 12.5], [-6.26, 7.09, 12.5], [-2.4, 11.81, 12.5], [-6.47, 9.23, 12.7], [-4.54, 11.59, 12.7], [1.98, 4.29, 12.85], [3.9, 6.66, 12.88], [0.04, 1.93, 12.88], [0.5, 5.49, 13.83], [-0.97, 6.71, 14.8], [-4.33, 11.41, 14.83], [-6.25, 9.06, 14.83], [4.11, 6.49, 15.02], [0.23, 1.76, 15.02], [-3.33, 8.64, 15.25], [0.06, 3.91, 15.17], [1.96, 6.25, 15.18], [-4.78, 9.83, 16.3], [2.3, 4.0, 17.06], [0.51, 1.62, 17.11], [4.27, 6.23, 17.11], [0.21, 3.75, 17.36], [2.14, 6.1, 17.36], [0.01, 5.89, 17.56], [-5.33, 8.17, 17.51], [-3.26, 10.7, 17.53], [-8.1, 6.64, 7.08], [-0.87, 0.72, 7.9], [-4.23, 5.52, 8.03], [-0.45, 10.14, 8.02], [2.77, 7.61, 7.88], [-1.11, 2.86, 7.87], [-3.21, 2.63, 8.32], [-1.32, 5.01, 8.17], [0.63, 7.39, 8.17], [-4.73, 3.87, 9.22], [-6.26, 5.12, 10.12], [-0.99, 2.77, 10.18], [2.88, 7.5, 10.19], [-1.17, 4.91, 10.34], [0.75, 7.25, 10.34], [-8.61, 7.05, 10.53], [0.57, 9.38, 10.54], [-3.28, 4.66, 10.54], [-1.43, 1.17, 11.53], [-2.9, 2.37, 12.5], [0.96, 7.09, 12.5], [-0.97, 4.73, 12.5], [0.75, 9.23, 12.7], [-3.11, 4.52, 12.7], [-5.24, 4.29, 12.85], [-3.31, 6.66, 12.88], [-1.39, 9.01, 12.88], [-6.71, 5.5, 13.83], [-2.4, 13.78, 14.8], [-2.9, 4.33, 14.83], [0.97, 9.06, 14.83], [-3.1, 6.5, 15.02], [-1.19, 8.84, 15.02], [3.88, 8.63, 15.25], [-1.37, 10.99, 15.18], [-5.25, 6.25, 15.17], [2.43, 9.82, 16.3], [-4.89, 4.03, 17.06], [-0.89, 8.73, 17.11], [-2.92, 6.25, 17.11], [-1.2, 10.85, 17.36], [-5.06, 6.13, 17.36], [-7.2, 5.9, 17.56], [1.88, 8.16, 17.52], [-1.85, 3.6, 17.51], [-1.18, 11.8, 31.14], [-7.35, 7.01, 31.3], [0.76, 10.22, 30.08], [-1.72, 10.28, 28.85], [-2.17, 12.62, 28.32], [-3.84, 4.14, 27.26], [-0.69, 11.42, 26.4], [-6.85, 6.57, 25.53], [0.96, 9.98, 24.69], [-1.63, 10.17, 23.86], [-1.88, 12.67, 22.82], [-4.05, 3.9, 22.06], [-0.87, 11.21, 21.34], [-2.94, 10.32, 19.43], [0.45, 9.71, 19.55], [3.15, 8.26, 31.14], [-3.03, 3.47, 31.3], [5.08, 6.68, 30.08], [2.6, 6.74, 28.85], [2.15, 9.09, 28.32], [0.48, 0.6, 27.26], [3.63, 7.88, 26.4], [-2.53, 3.04, 25.53], [-3.3, 13.59, 24.68], [2.72, 6.67, 23.86], [2.14, 8.76, 22.83], [0.67, 0.81, 21.97], [3.78, 8.04, 21.36], [2.32, 7.93, 19.43], [5.48, 7.25, 19.43], [-5.04, 7.08, 31.14], [-5.42, 9.37, 31.3], [-3.1, 5.5, 30.08], [-5.59, 5.56, 28.85], [-6.03, 7.91, 28.32], [-1.91, 6.5, 27.26], [-4.55, 6.7, 26.4], [-4.92, 8.93, 25.53], [-2.9, 5.25, 24.67], [-5.51, 5.46, 23.86], [-5.75, 7.93, 22.81], [-2.1, 6.25, 21.97], [-4.72, 6.5, 21.31], [-6.83, 5.71, 19.51], [-3.47, 4.9, 19.56], [-0.71, 3.54, 31.14], [-1.1, 5.83, 31.3], [1.22, 1.96, 30.08], [-1.26, 2.03, 28.85], [-1.71, 4.37, 28.32], [2.41, 2.96, 27.26], [-0.23, 3.16, 26.4], [-0.6, 5.39, 25.53], [-7.16, 8.88, 24.67], [-1.13, 1.95, 23.85], [-1.7, 4.06, 22.81], [2.59, 3.19, 22.06], [-0.09, 3.33, 21.32], [-1.65, 3.01, 19.37], [1.73, 2.44, 19.56], [-3.11, 9.44, 31.14], [-3.49, 11.73, 31.3], [-1.17, 7.86, 30.08], [-3.66, 7.92, 28.85], [-4.1, 10.27, 28.32], [0.02, 8.86, 27.26], [-2.62, 9.06, 26.4], [-2.99, 11.29, 25.53], [-0.97, 7.62, 24.68], [-3.56, 7.8, 23.85], [-3.81, 10.31, 22.83], [-0.18, 8.61, 22.01], [-2.78, 8.85, 21.36], [-4.69, 8.11, 19.37], [-1.65, 7.35, 19.43], [1.22, 5.9, 31.14], [0.83, 8.19, 31.3], [3.15, 4.32, 30.08], [0.67, 4.39, 28.85], [0.22, 6.73, 28.32], [4.34, 5.32, 27.26], [1.7, 5.52, 26.4], [1.33, 7.75, 25.53], [-5.23, 11.23, 24.69], [0.78, 4.32, 23.86], [0.21, 6.41, 22.82], [4.53, 5.54, 22.01], [1.85, 5.7, 21.34], [0.28, 5.57, 19.51], [3.58, 4.72, 19.55]], "largest_force_eV_per_A": 0.077}, "notes_on_the_results": {"warnings": ["The joined cell has rearranged, moving an atom of F in Ag₂F by 1.4 Å, and another search could end elsewhere.", "The crystals have begun to react or mix, and the values include that. These atoms have lost at least half of their shortest bonds to their own crystal, and are bonded to the other: 4 Ag of Ag₂F (from F to Ta)."]}, "run_times": ["structure search with the learned potential PET-MAD and D3 (180 atoms): 360 s on 16 vCPUs (AMD EPYC).", "r²SCAN+rVV10 relaxation of a slab in our DFT code, 5 runs (90 to 180 atoms): 93 to 885 s each on 16 vCPUs (AMD EPYC, Intel Xeon).", "r²SCAN+rVV10 single point of a slab in our DFT code, 2 runs (180 atoms): 451 to 504 s each on 60 vCPUs (Intel Xeon).", "r²SCAN+rVV10 single point of a slab in our DFT code, 3 runs (90 atoms): 110 to 159 s each on 16 vCPUs (Intel Xeon)."]}